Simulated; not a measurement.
{"formula": "CrRh8", "space_group": "I4/mmm", "property": "Bader charges", "method": {"name": "r²SCAN, with Bader's analysis of the density", "program": "our DFT code", "known_error": "In our tests on over 100 crystals, our DFT code's and VASP's mean charges of an element differed by 0.01 e in the median, and by about 0.3 e at most, in perchlorates, where our DFT code's match a calculation with all the electrons."}, "notes": ["A Bader charge is not an oxidation state: in a salt it's usually smaller, and in an alloy it also counts how the atoms share the space.", "Our own script averages the atoms' charges, and gives any maximum of the density on a bond between two like atoms of a non-metal or metalloid to those atoms.", "Electrons between the atoms, as in an electride, count as an atom's unless the density has a maximum there.", "The remaining notes are on the crystal's structure and ground state.", "r²SCAN puts the magnetic metals Cr, Fe and Co too low in energy beside many of their compounds, so one that has been made can seem unstable, most of all where that element is among its competing phases.", "r²SCAN can give a metal moments that are too large, or that the real one lacks, and can choose the wrong order."], "values": {"mean_charges_e": {"Cr": 1.03, "Rh": -0.13}, "mean_basin_volumes_Å3": {"Cr": 9.4, "Rh": 14.2}}, "structure": {"cell": {"a": 8.054, "c": 3.789}, "sites": [["Cr", "2a", 0, 0, 0], ["Rh", "8h", 0.3359, 0.3359, 0], ["Rh", "8i", 0.3311, 0, 0]], "relaxed_in": "r²SCAN", "starting_structure": "a calculated one, made by putting other elements into a structure from the Materials Project or the Crystallography Open Database and relaxing it with the learned potential PET-OMat"}, "ground_state": {"method": "r²SCAN", "program": "our DFT code", "energy_above_hull_meV_per_atom": 3, "magnetic_order": "ferrimagnetic"}, "run_times": {"this_property": ["Our DFT code, r²SCAN single point with Bader charges (9 atoms, 648 k-points, spin-polarised): 3.2 min on 4 vCPUs (Intel Xeon)."]}}